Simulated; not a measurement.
{"material": "amorphous SiO₂/largely crystalline HfO₂ with an oxide layer of 75% Ti and 25% Mg", "family": "dipole layers between amorphous silica and largely crystalline hafnia", "design": {"dopant": "Mg", "codopant": "Ti", "share": 75}, "added_cations_1e14_per_cm2": {"Mg": 1.81, "Ti": 5.44}, "method": "Learned potentials made this structure. NEP89 quenched the two films, and PET-MAD relaxed them, and then, with every mass set to 25 u, melted the middle of the stack at 5000 K, held it at 3200 K for 4.5 ps, cooled it to 1400 K in 9 ps and then to 100 K, and relaxed it. r²SCAN at 500 eV (PAW, Γ point, dipole correction) then relaxed it for up to 12 steps, towards 0.12 eV/Å. Atoms tagged 0 stayed where the potentials put them, and those tagged 2 moved as one body. The undoped stacks' and crystalline oxides' values were calculated beforehand in the DFT code, with the same PAW files. A threshold shift is the vacuum step of a blank, which is the same stack with a layer of HfO₂, less this stack's.", "check_against_measurements": "This method missed its check: for six elements, differences between mean shifts were 0.32 V off, where 0.25 was allowed and predicting no change gives 0.44. That supports a large change's direction, and not its size. The other quantities are unchecked. Measured with Ti alone, in other stacks: about +0.25 V for 1 nm of its oxide (Maeng et al., Applied Physics Letters 96, 082905, 2010).", "limits": "There is no silicon channel, gate metal or fixed charge, and the layer was put at the interface by hand. The potentials have no explicit long-range electrostatics. PET-MAD's energies favour large dipoles more than r²SCAN's do, so it probably exaggerates differences between layers. The slab's free faces can set its gap. The melt's height is fixed by an assumed volume for each oxide, which the added thickness mostly repeats.", "note": "This is one small glass. Its step scatters from glass to glass by 0.6 to 1.2 V, depending on the layer, so only the mean of many is a prediction. A state's shares are as the DFT code divides it among the atoms, and another division would give other shares.", "zero_of_the_shifts": "The blank only adds HfO₂ to HfO₂, which should shift nothing, yet its vacuum step lies 0.26 ± 0.05 V from that of the stack with no layer, for an unknown cause. So the zero of these shifts is unsure by about that much, and those from the blank were mostly more negative than the measured ones. This layer's mean shift is negative from the blank and positive from the stack with no layer, so the calculation doesn't show which way it moves a threshold.", "threshold_shift_of_all_cells_V": {"mean": -0.209, "standard_error": 0.064, "cells": 125, "mean_from_the_stack_with_no_layer": 0.057}, "r2SCAN": {"vacuum_step_hafnia_less_silica_eV": -1.687, "slab_gap_eV": 2.736, "highest_filled_state_shares": {"O": 0.95, "Si": 0.04, "Hf": 0.0, "Ti": 0.01, "Mg": 0.0}, "lowest_empty_state_shares": {"O": 0.19, "Si": 0.01, "Hf": 0.01, "Ti": 0.79, "Mg": 0.0}, "threshold_shift_V": -0.241, "largest_force_left_eV_per_angstrom": 0.073, "dopants": {"Mg": {"effective_coordination_number": 3.54, "oxygen_bond_angstrom": 1.997, "share_of_its_oxygens_on_Si": 0.43, "share_of_its_oxygens_on_Hf": 0.71}, "Ti": {"effective_coordination_number": 4.22, "oxygen_bond_angstrom": 1.87, "share_of_its_oxygens_on_Si": 0.42, "share_of_its_oxygens_on_Hf": 0.5}}, "Si_O_Si_bridges": 41, "oxygens_on_one_Si": 14, "O_O_bonds": 0}, "structure_from_the_learned_potentials": {"cell_angstrom": [10.5, 10.5, 28.0], "elements": "O O O O Si O O Si Si Si O O Si O O O O Si Si O O O O O Si Si O Si O O O O O Si Si Si O Si Si Si Si O O O O O O Si O O O O O O O O O O Si Si Si O O Si O O Si O O O Si O O O O O Hf O O Hf O O O O Hf O O O O O O O Hf O Hf O Hf O O Hf O O Hf Hf Hf Hf O Hf Hf O O Hf O O Hf O O O O O O Hf Hf O Hf O O O O O Hf Hf Hf O O Hf O Hf O O Hf O O O Ti O O Ti Ti O Ti O O O O Mg Mg O O O O O O Ti Ti O", "tags": "1011010000011000100100010110010101111111100011011001010111101110100100012111122221221221111122111222111211122112121221212111211212122222122112221111111111111111111111", "positions_angstrom": [[2.067, 6.354, 10.445], [8.428, 9.501, 7.212], [1.377, 2.375, 9.273], [9.396, 4.599, 12.645], [6.46, 1.243, 5.736], [10.268, 7.081, 12.425], [7.334, 5.438, 5.453], [0.918, 10.482, 6.25], [5.293, 10.36, 7.981], [8.407, 6.592, 5.911], [3.147, 2.494, 5.819], [2.013, 6.255, 13.536], [7.771, 9.607, 10.864], [2.041, 4.934, 5.789], [6.105, 4.55, 7.703], [6.341, 0.931, 7.328], [5.095, 10.467, 9.568], [0.314, 2.493, 8.063], [7.405, 8.448, 7.908], [2.072, 9.584, 9.958], [0.814, 1.424, 6.973], [8.409, 8.034, 5.081], [5.873, 8.886, 7.519], [4.387, 5.18, 9.898], [0.693, 5.272, 6.657], [3.101, 2.321, 15.596], [5.56, 1.447, 11.786], [3.574, 0.929, 5.864], [9.287, 2.164, 8.456], [5.37, 2.893, 9.682], [3.861, 0.274, 7.34], [0.802, 8.17, 14.825], [2.281, 0.068, 5.352], [0.729, 9.376, 9.055], [1.018, 7.582, 13.307], [9.419, 5.896, 11.68], [5.16, 6.291, 12.33], [0.773, 6.466, 9.477], [9.26, 1.286, 9.839], [6.604, 5.566, 12.291], [2.257, 10.034, 11.501], [7.872, 6.982, 7.403], [10.147, 10.115, 5.302], [5.003, 0.852, 5.066], [8.79, 9.657, 12.14], [0.137, 7.953, 9.464], [0.218, 3.897, 7.322], [5.184, 10.498, 11.179], [3.836, 9.934, 11.879], [9.927, 5.966, 5.886], [1.153, 6.205, 7.885], [0.947, 5.778, 16.443], [7.592, 0.254, 5.076], [0.787, 4.409, 18.834], [3.555, 4.084, 7.83], [7.839, 0.663, 10.259], [1.6, 9.0, 12.612], [4.137, 3.646, 12.022], [1.133, 2.414, 10.897], [6.264, 4.364, 6.071], [5.426, 2.992, 11.332], [10.188, 10.488, 9.549], [10.068, 5.607, 10.204], [4.898, 4.13, 8.743], [10.004, 2.179, 10.986], [6.743, 2.852, 5.621], [3.355, 4.049, 6.204], [1.738, 3.838, 11.335], [0.94, 9.397, 7.454], [4.732, 4.597, 5.516], [8.635, 9.6, 5.603], [7.687, 8.636, 9.537], [4.592, 9.464, 21.119], [7.828, 6.335, 11.525], [7.927, 1.713, 16.923], [3.005, 2.369, 17.293], [9.882, 4.425, 17.309], [7.36, 0.718, 22.878], [2.063, 9.462, 20.912], [0.82, 2.465, 22.501], [7.36, 7.72, 22.89], [9.753, 0.097, 15.137], [7.36, 4.213, 22.884], [4.917, 4.218, 22.927], [4.508, 0.632, 17.72], [4.917, 7.712, 22.929], [4.596, 2.467, 21.113], [8.34, 7.71, 19.405], [8.745, 6.252, 17.296], [8.541, 4.114, 18.91], [3.281, 4.215, 19.233], [3.391, 9.4, 17.289], [6.065, 2.465, 22.507], [9.839, 9.464, 21.121], [4.695, 4.298, 17.743], [6.026, 4.268, 19.186], [7.139, 2.369, 18.8], [4.918, 0.717, 22.929], [7.312, 5.973, 20.929], [6.064, 9.464, 22.51], [0.102, 2.522, 17.293], [3.129, 7.746, 19.327], [9.706, 0.618, 17.373], [0.815, 5.965, 22.503], [1.631, 2.462, 18.819], [1.893, 9.399, 18.717], [0.674, 0.67, 18.931], [3.477, 7.715, 21.398], [6.06, 5.966, 22.51], [0.735, 7.614, 18.394], [8.812, 7.406, 15.099], [8.724, 7.716, 21.412], [6.167, 5.597, 16.997], [7.31, 9.466, 20.925], [7.279, 6.022, 18.798], [4.594, 5.967, 21.11], [10.173, 4.219, 22.932], [8.519, 0.734, 19.205], [2.114, 7.718, 22.876], [5.965, 0.683, 19.14], [9.84, 5.968, 21.117], [2.032, 6.076, 18.779], [7.217, 9.385, 18.769], [3.177, 0.693, 19.255], [3.48, 4.216, 21.395], [5.87, 9.706, 17.124], [3.238, 3.992, 15.376], [2.067, 2.467, 20.912], [5.968, 7.637, 18.611], [2.114, 4.212, 22.869], [4.835, 7.862, 16.916], [3.482, 0.715, 21.396], [8.728, 4.217, 21.41], [10.174, 0.716, 22.93], [9.843, 2.469, 21.118], [0.819, 9.462, 22.502], [3.657, 7.248, 15.204], [8.731, 0.716, 21.407], [2.114, 0.713, 22.866], [1.965, 1.474, 14.931], [10.109, 7.922, 16.592], [2.064, 5.971, 20.916], [10.171, 7.713, 22.934], [7.316, 2.471, 20.923], [2.516, 5.794, 15.356], [4.488, 1.377, 15.56], [6.665, 3.981, 11.803], [6.456, 1.635, 15.582], [8.353, 3.709, 13.873], [8.717, 9.266, 17.371], [8.628, 0.242, 13.732], [1.785, 1.088, 11.638], [3.487, 6.004, 17.309], [6.659, 3.019, 14.615], [7.013, 0.242, 14.522], [1.196, 10.202, 15.018], [4.99, 7.54, 13.778], [8.918, 4.343, 15.498], [5.619, 2.504, 17.379], [8.838, 2.012, 13.461], [6.169, 7.604, 15.36], [6.316, 9.429, 11.612], [0.753, 9.698, 16.942], [7.537, 6.301, 15.521], [3.179, 5.082, 11.284], [7.121, 5.453, 13.868]]}, "structure_after_r2SCAN": {"cell_angstrom": [10.5, 10.5, 28.0], "elements": "O O O O Si O O Si Si Si O O Si O O O O Si Si O O O O O Si Si O Si O O O O O Si Si Si O Si Si Si Si O O O O O O Si O O O O O O O O O O Si Si Si O O Si O O Si O O O Si O O O O O Hf O O Hf O O O O Hf O O O O O O O Hf O Hf O Hf O O Hf O O Hf Hf Hf Hf O Hf Hf O O Hf O O Hf O O O O O O Hf Hf O Hf O O O O O Hf Hf Hf O O Hf O Hf O O Hf O O O Ti O O Ti Ti O Ti O O O O Mg Mg O O O O O O Ti Ti O", "tags": "1011010000011000100100010110010101111111100011011001010111101110100100012111122221221221111122111222111211122112121221212111211212122222122112221111111111111111111111", "positions_angstrom": [[2.066, 6.331, 10.399], [8.428, 9.501, 7.212], [1.402, 2.398, 9.249], [9.35, 4.512, 12.388], [6.46, 1.243, 5.736], [10.251, 6.993, 12.221], [7.334, 5.438, 5.453], [0.918, 10.482, 6.25], [5.293, 10.36, 7.981], [8.407, 6.592, 5.911], [3.147, 2.494, 5.819], [2.087, 6.166, 13.166], [7.788, 9.565, 10.804], [2.041, 4.934, 5.789], [6.105, 4.55, 7.703], [6.341, 0.931, 7.328], [5.095, 10.432, 9.569], [0.314, 2.493, 8.063], [7.405, 8.448, 7.908], [2.134, 9.564, 9.88], [0.814, 1.424, 6.973], [8.409, 8.034, 5.081], [5.873, 8.886, 7.519], [4.408, 5.167, 9.902], [0.693, 5.272, 6.657], [3.083, 2.189, 15.172], [5.529, 1.414, 11.761], [3.574, 0.929, 5.864], [9.287, 2.164, 8.456], [5.279, 2.82, 9.622], [3.861, 0.274, 7.34], [0.82, 7.965, 14.582], [2.281, 0.068, 5.352], [0.749, 9.362, 9.042], [1.037, 7.468, 13.045], [9.366, 5.833, 11.476], [5.128, 6.283, 12.15], [0.774, 6.457, 9.439], [9.282, 1.262, 9.823], [6.554, 5.538, 12.066], [2.302, 10.012, 11.416], [7.872, 6.982, 7.403], [10.147, 10.115, 5.302], [5.003, 0.852, 5.066], [8.866, 9.514, 12.003], [0.155, 7.95, 9.484], [0.218, 3.897, 7.322], [5.2, 10.458, 11.167], [3.869, 9.824, 11.869], [9.927, 5.966, 5.886], [1.153, 6.205, 7.885], [0.999, 5.567, 16.086], [7.592, 0.254, 5.076], [0.778, 4.274, 18.467], [3.555, 4.084, 7.83], [7.856, 0.633, 10.247], [1.57, 8.975, 12.479], [4.112, 3.61, 11.993], [1.172, 2.404, 10.867], [6.264, 4.364, 6.071], [5.366, 2.946, 11.259], [10.212, 10.471, 9.533], [10.046, 5.549, 10.025], [4.898, 4.13, 8.743], [10.057, 2.121, 10.972], [6.743, 2.852, 5.621], [3.355, 4.049, 6.204], [1.725, 3.832, 11.346], [0.94, 9.397, 7.454], [4.732, 4.597, 5.516], [8.635, 9.6, 5.603], [7.683, 8.593, 9.514], [4.59, 9.33, 20.68], [7.788, 6.301, 11.311], [7.908, 1.63, 16.531], [2.973, 2.215, 16.863], [9.885, 4.288, 16.925], [7.359, 0.583, 22.44], [2.061, 9.328, 20.474], [0.819, 2.33, 22.063], [7.358, 7.586, 22.452], [9.786, 0.021, 14.851], [7.358, 4.078, 22.446], [4.915, 4.084, 22.489], [4.478, 0.529, 17.313], [4.915, 7.578, 22.491], [4.594, 2.332, 20.675], [8.336, 7.581, 18.965], [8.743, 6.124, 16.885], [8.534, 3.991, 18.513], [3.282, 4.083, 18.788], [3.32, 9.326, 16.845], [6.064, 2.33, 22.069], [9.837, 9.329, 20.683], [4.704, 4.177, 17.311], [6.01, 4.139, 18.769], [7.114, 2.25, 18.384], [4.917, 0.582, 22.491], [7.31, 5.838, 20.491], [6.062, 9.33, 22.072], [0.108, 2.395, 16.902], [3.154, 7.611, 18.856], [9.693, 0.52, 17.006], [0.813, 5.83, 22.065], [1.618, 2.334, 18.402], [1.863, 9.275, 18.309], [0.657, 0.55, 18.561], [3.476, 7.58, 20.96], [6.058, 5.831, 22.072], [0.726, 7.465, 18.006], [8.764, 7.378, 14.737], [8.723, 7.582, 20.974], [6.181, 5.449, 16.585], [7.308, 9.332, 20.487], [7.276, 5.889, 18.377], [4.593, 5.832, 20.672], [10.171, 4.084, 22.494], [8.496, 0.612, 18.794], [2.112, 7.583, 22.438], [5.938, 0.581, 18.73], [9.839, 5.834, 20.679], [2.019, 5.927, 18.347], [7.176, 9.256, 18.354], [3.16, 0.565, 18.836], [3.479, 4.081, 20.957], [5.812, 9.582, 16.758], [3.249, 3.866, 14.984], [2.065, 2.333, 20.474], [5.96, 7.492, 18.19], [2.112, 4.077, 22.431], [4.731, 7.791, 16.567], [3.48, 0.58, 20.958], [8.726, 4.082, 20.972], [10.172, 0.582, 22.492], [9.841, 2.334, 20.68], [0.817, 9.328, 22.064], [3.623, 7.223, 14.847], [8.729, 0.581, 20.969], [2.112, 0.578, 22.428], [1.943, 1.333, 14.523], [10.034, 7.817, 16.254], [2.062, 5.837, 20.478], [10.17, 7.578, 22.496], [7.314, 2.336, 20.485], [2.552, 5.675, 15.021], [4.466, 1.245, 15.138], [6.634, 3.947, 11.604], [6.422, 1.557, 15.206], [8.285, 3.604, 13.568], [8.661, 9.177, 16.968], [8.604, 0.134, 13.516], [1.886, 1.072, 11.547], [3.491, 5.87, 16.871], [6.551, 2.965, 14.257], [6.967, 0.086, 14.254], [1.21, 10.042, 14.668], [4.944, 7.719, 13.411], [8.936, 4.131, 15.158], [5.586, 2.38, 16.965], [8.733, 1.89, 13.192], [6.11, 7.568, 15.021], [6.345, 9.4, 11.601], [0.705, 9.571, 16.598], [7.452, 6.301, 15.186], [3.158, 5.088, 11.294], [7.097, 5.372, 13.617]]}, "run_times": ["melt and quench of 2 cells with the learned potential PET-MAD, 64 runs (166 atoms): 2,293 to 5,733 s each on 4 vCPUs (AMD EPYC, Intel Xeon).", "r²SCAN relaxation, 127 runs (166 atoms): 90 to 1,188 s each on 16 vCPUs (AMD EPYC, Intel Xeon).", "HSE06 single point, 4 runs (166 atoms): 429 to 590 s each on 16 vCPUs (AMD EPYC)."]}